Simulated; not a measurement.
{"formula": "GeSiS3", "space_group": "P2_1/c", "property": "Seebeck coefficient against doping and temperature", "of": {"carriers": "holes"}, "method": {"name": "Boltzmann equation at a constant relaxation time, on r²SCAN's bands with spin–orbit coupling and without rVV10", "program": "The DFT code and BoltzTraP2 26.3.1", "known_error": "In our only tests with gaps over 1 eV in r²SCAN, on three oxides and TiCoSb, whose gaps reach 2.2 eV, it fell short of all 14 measured coefficients, typically by a third. Our checks add no k-points between the lines that a note describes, so a value can occasionally be off by several times what they show, above all where many bands cross near an edge, as in a supercell."}, "notes": ["Each mass is that of one parabolic band with as many holes and the same conductivity or Seebeck coefficient.", "The values without an axis are for grains of all orientations side by side. In so low a symmetry the axes are the conductivity's principal ones, which are found anew at each doping and temperature.", "While one sign of carrier conducts, the coefficient depends on how the relaxation time changes with energy, and not on its length. The second set of values has scattering in proportion to the density of states, which in doped crystals missed measurements by more, nearly always falling short, and sometimes had the wrong sign.", "The highest power factor is sought among the dopings of 10¹⁷ to 10²¹ per cm³ that give the coefficient the carriers' own sign, and leave the Fermi level within 0.5 eV of the gap.", "Doping only moves the Fermi level in the static crystal's bands, which is crude at 10²¹ per cm³. Phonon drag and polarons are left out, and whether the crystal can be so doped or so heated isn't calculated.", "The remaining notes are on the crystal's structure and ground state.", "The gap in r²SCAN+rVV10 is typically 20 to 30% too narrow, by our tests."], "structure": {"cell": {"a": 7.05, "b": 10.491, "c": 6.562, "beta": 107.14}, "sites": [["Ge", "4e", 0.1244, 0.0429, 0.2774], ["Si", "4e", 0.3083, 0.7245, 0.4861], ["S", "4e", 0.0492, 0.664, 0.9], ["S", "4e", 0.2169, 0.5296, 0.4398], ["S", "4e", 0.5084, 0.7355, 0.8039]], "relaxed_in": "r²SCAN+rVV10", "starting_structure": "a calculated one from the Alexandria database"}, "values": {"net_doping_per_cm3": [1e+18, 1e+19, 1e+20, 1e+21], "seebeck_coefficient_microvolt_per_K": {"300 K": [656, 458, 262, 90], "600 K": [726, 528, 330, 134], "900 K": [756, 558, 359, 159]}, "seebeck_coefficient_with_scattering_by_density_of_states_microvolt_per_K": {"300 K": [627, 429, 235, 79], "600 K": [702, 504, 306, 115], "900 K": [733, 534, 336, 136]}, "seebeck_coefficient_by_axis_microvolt_per_K": {"best conducting": {"300 K": [666, 468, 271, 89], "600 K": [727, 528, 330, 129], "900 K": [750, 552, 353, 149]}, "second": {"300 K": [650, 452, 257, 94], "600 K": [729, 531, 333, 141], "900 K": [762, 563, 365, 166]}, "third": {"300 K": [618, 419, 222, 71], "600 K": [705, 506, 311, 150], "900 K": [776, 578, 382, 206]}}, "conductivity_over_relaxation_time_1e18_per_ohm_m_s": {"300 K": [0.015, 0.15, 1.5, 15], "600 K": [0.014, 0.14, 1.4, 14], "900 K": [0.013, 0.13, 1.3, 12]}, "conductivity_over_relaxation_time_by_axis_1e18_per_ohm_m_s": {"best conducting": {"300 K": [0.024, 0.24, 2.4, 26], "600 K": [0.025, 0.25, 2.5, 24], "900 K": [0.022, 0.22, 2.2, 21]}, "second": {"300 K": [0.016, 0.16, 1.6, 16], "600 K": [0.016, 0.16, 1.6, 15], "900 K": [0.015, 0.15, 1.5, 14]}, "third": {"300 K": [0.0038, 0.038, 0.35, 2.0], "600 K": [0.0028, 0.028, 0.27, 2.2], "900 K": [0.0025, 0.025, 0.25, 2.4]}}, "fermi_level_below_the_valence_band_top_eV": {"300 K": [-0.14, -0.08, -0.01, 0.09], "600 K": [-0.32, -0.2, -0.08, 0.08], "900 K": [-0.52, -0.34, -0.16, 0.05]}, "conductivity_mass_in_electron_masses": {"300 K": [1.9, 1.9, 1.9, 1.9], "600 K": [2.0, 2.0, 2.0, 2.0], "900 K": [2.1, 2.1, 2.1, 2.3]}, "seebeck_mass_in_electron_masses": {"300 K": [3.5, 3.5, 3.5, 3.2], "600 K": [3.0, 3.0, 3.0, 2.6], "900 K": [2.5, 2.5, 2.5, 2.2]}, "highest_power_factor_over_relaxation_time_1e10_W_per_m_K2_s": {"300 K": 14, "600 K": 27, "900 K": 32}, "doping_at_that_power_factor_per_cm3": {"300 K": 5e+20, "600 K": 6e+20, "900 K": 7e+20}, "seebeck_coefficient_at_that_power_factor_microvolt_per_K": {"300 K": 142, "600 K": 173, "900 K": 186}, "gap_of_these_bands_eV": 2.38}, "ground_state": {"method": "r²SCAN+rVV10", "program": "dft", "energy_above_hull_meV_per_atom": 26, "magnetic_order": "none"}, "notes_on_the_results": {"notes": ["The bands have a gap of 2.38 eV, against a gap of 2.38 eV without spin–orbit coupling.", "Within 0.3 eV of their top, the valence bands have maxima at the zone-boundary point k = (0.5, 0, 0) (one valley) and at the zone-boundary point k = (0.5, 0, 0) (one valley, 0.07 eV lower). Here k is in the reciprocal axes of the conventional cell. Valleys with a barrier of under 15 meV between them count as one. Where two bands cross, the interpolation can make the crossing look like a valley.", "The sums count the calculated bands' states within 1.2 eV of the band edges, with BoltzTraP2's limit on the Fermi function's argument (fd._FD_XMAX) set to 60. For the second set, our script finds the mean squared velocity at each energy in bins of 0.005 meV, on up to eight randomly shifted k-meshes.", "BoltzTraP2 interpolated the bands from 535 k-points that symmetry leaves distinct, and misses further points near the edges by about 1 meV. The crystal's lattice planes lie up to 10.5 Å apart, so each k-point near a band edge was put on a line of 12 across the zone, at right angles to those planes. As a check, the sums were repeated with lines of half as many, and with a Fourier series that is smoother from one line to the next, each time with other random shifts. That changes the given tables of Seebeck coefficients and conductivities by 4% or less, with a coefficient's size taken as at least 86 μV/K and at most 500."]}, "run_times": {"this_property": ["r²SCAN single point, 2 runs (20 atoms): 10 s (24 k-points) and 17 s (90 k-points) on 4 vCPUs (Intel Xeon 6975P-C).", "r²SCAN single point with band energies, 3 runs (20 atoms, 24 k-points): from 11 s (bands at 17 k-points) to 36 s (bands at 78 k-points) on 4 vCPUs, summing to 65 s.", "r²SCAN+SOC single point with band energies, 5 runs (20 atoms, 24 k-points): from 35 s (bands at 32 k-points) to 2.8 min (bands at 169 k-points) on 16 vCPUs, summing to 8.6 min.", "BoltzTraP2, band interpolation and Boltzmann transport, 3 runs (20 atoms, 17 bands): from 15 s (367 irreducible k-points) to 24 s (535 irreducible k-points) on 4 vCPUs (AMD EPYC), summing to 63 s.", "BoltzTraP2, band interpolation and search for valleys (20 atoms, 17 bands, 204 irreducible k-points): 2 s on 4 vCPUs (AMD EPYC).", "Together these used 2.5 vCPU-hours."]}}